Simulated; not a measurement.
{"formula": "LaScS3", "space_group": "Pnma", "property": "orbital make-up of the electronic states", "method": {"name": "r²SCAN, with Löwdin's projections of the states", "program": "our DFT code", "known_error": "In our tests on 61 crystals, our DFT code and VASP agreed within 0.05 eV on a centre and 1 point on a share nine times in ten, but another choice of orbitals often changes a share by 10 to 60% of itself, and typically moves a centre by 0.1 eV, or by 0.3 for an early metal's d and 0.7 for a metal's p."}, "notes": ["Our DFT code projects the states on free atoms' orbitals, made orthogonal by Löwdin's method, and our own script averages over energy, so counts and shares are approximate.", "A shell's centre is the mean energy of the middle 80% of its filled states, over all its element's atoms, and its marks are the means around their 10% and 90% points. Its count includes its share of the bonds, so a formally empty shell has one too.", "The shares of the highest filled and the lowest empty state are means over any states that are degenerate with them. Those within 0.3 eV can differ, since a flatter band nearby can outweigh that state.", "The rest of the states lies in shells that aren't named, such as most elements' outer s, or in no orbital, as between the atoms. Most metals' empty p shells aren't projected on, so their neighbours' counts and shares take in part of that weight.", "The d shells of La and Sc are wide enough to take in part of the neighbours' states, so their weight in the filled states can be too high.", "The f shell of La is empty in the free atom, so its count is mixed in from other states, and its weight in the filled states depends much on the projection.", "r²SCAN puts the empty f levels of La too low, so their share of the lowest empty states can be too high.", "The remaining notes are on the crystal's structure and ground state.", "The gap in r²SCAN is typically 20 to 30% too narrow, by our tests."], "values": {"filled_shells": {"La 5d": {"electrons_per_atom": 1.7, "centre_eV": null, "lower_mark_eV": null, "upper_mark_eV": -1.1}, "La 4f": {"electrons_per_atom": 0.2, "centre_eV": -1.52, "lower_mark_eV": -4.9, "upper_mark_eV": -0.6}, "Sc 3d": {"electrons_per_atom": 1.6, "centre_eV": null, "lower_mark_eV": null, "upper_mark_eV": -1.1}, "S 3p": {"electrons_per_atom": 4.8, "centre_eV": -2.04, "lower_mark_eV": -3.5, "upper_mark_eV": -0.7}}, "shares_within_0.3_eV_of_the_valence_band_top_percent": {"S 3p": 92, "Sc 3d": 3, "La 5d": 2, "La 4f": 2, "the rest": 2}, "shares_within_0.3_eV_of_the_conduction_band_bottom_percent": {"Sc 3d": 67, "La 4f": 12, "La 5d": 11, "S 3p": 5, "the rest": 5}, "shares_of_the_highest_filled_state_percent": {"S 3p": 96, "La 5d": 2, "the rest": 2}, "shares_of_the_lowest_empty_state_percent": {"Sc 3d": 72, "La 4f": 14, "La 5d": 5, "S 3p": 5, "the rest": 5}}, "structure": {"cell": {"a": 7.205, "b": 9.639, "c": 6.588}, "sites": [["La", "4c", 0.0929, 0.25, 0.4677], ["Sc", "4a", 0, 0, 0], ["S", "4c", 0.468, 0.25, 0.6172], ["S", "8d", 0.1897, 0.558, 0.6825]], "relaxed_in": "r²SCAN", "starting_structure": "a calculated one from the Materials Project"}, "ground_state": {"method": "r²SCAN", "program": "our DFT code", "energy_above_hull_meV_per_atom": 0, "magnetic_order": "none"}, "notes_on_the_results": {"notes": ["Part of La 5d lies far down, among the s bands, which pull its lower mark down to −11.6 eV, and can pull its centre too, which comes out at −3.42 eV, so neither is given as a value.", "Part of Sc 3d lies far down, among the s bands, which pull its lower mark down to −9.2 eV, and can pull its centre too, which comes out at −2.77 eV, so neither is given as a value.", "Energies are from the valence-band top, and states are counted down to −12 eV, or −17 for La 5d, Sc 3d and S 3p. A shell may have gaps between its marks, so its centre is a mean and needn't be a level. Weight in a distant band can pull a mark far out, and the centre too."]}, "run_times": {"this_property": ["Our DFT code, r²SCAN single point with density of states (20 atoms, 48 k-points, 432-point k-mesh for the density of states): 43 s on 16 vCPUs (AMD EPYC)."]}}